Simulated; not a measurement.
{"formula": "KEu(SeO4)2", "space_group": "P-1", "property": "band gap", "method": {"name": "HSE06, without phonons or spin–orbit coupling", "program": "dft", "known_error": "We have no test on trivalent europium, whose empty 4f level may set the gap, and in our tests on three chalcogenides of divalent europium, whose gaps start from 4f levels, HSE06 was 1 to 1.5 eV narrower than the measured gap."}, "notes": ["The least direct gap is taken within one spin.", "HSE06 with spin–orbit coupling isn't set up here for magnets.", "Spin–orbit coupling, which is left out, splits a partly filled f shell, and may change this gap markedly.", "Coordinates of k are in the reciprocal axes of the conventional cell.", "The remaining notes are on the crystal's structure and ground state.", "r²SCAN puts Eu's filled 4f levels too high, which narrows the gap of a compound of divalent Eu or closes it, and its volume can be 5% too small. It also binds trivalent Eu too weakly, by about 0.6 eV for each Eu atom beyond its usual error, in our test against measurement.", "r²SCAN can choose the wrong magnetic order, or give one to a crystal that really has none."], "caution": "The crystal's structure or ground state is in some doubt; see the notes after the results.", "structure": {"cell": {"a": 5.758, "b": 7.042, "c": 8.798, "alpha": 95.02, "beta": 91.84, "gamma": 88.89}, "sites": [["K", "2i", 0.2471, 0.3531, 0.3054], ["Eu", "2i", 0.2077, 0.2046, 0.7776], ["Se", "2i", 0.2587, 0.8342, 0.4332], ["Se", "2i", 0.2742, 0.7175, 0.9498], ["O", "2i", 0.0298, 0.6939, 0.4342], ["O", "2i", 0.1148, 0.657, 0.0892], ["O", "2i", 0.1776, 0.9832, 0.3081], ["O", "2i", 0.195, 0.9317, 0.9094], ["O", "2i", 0.239, 0.5662, 0.7981], ["O", "2i", 0.3209, 0.934, 0.6041], ["O", "2i", 0.4484, 0.2827, 0.9965], ["O", "2i", 0.4829, 0.6982, 0.3773]], "relaxed_in": "r²SCAN", "starting_structure": "a guess, made by putting other elements into another crystal's structure, and relaxing or resizing it with learned potentials"}, "values": {"band_gap_eV": 3.11, "gap_type": "indirect, but nearly direct", "valence_top_at": "zone-boundary point k = (0.5, 0, −0.5)", "conduction_bottom_at": "zone-boundary point k = (0, 0, 0.5)", "least_direct_gap_eV": 3.14, "least_direct_gap_at": "zone-boundary point k = (0, 0, 0.5)", "band_gap_with_spin_orbit_eV": null}, "ground_state": {"method": "r²SCAN", "program": "dft", "energy_above_hull_meV_per_atom": 0, "band_gap_eV": 0.54, "magnetic_order": "ferromagnetic", "kind_of_order_is_decided_in_this_method": false}, "notes_on_the_results": {"notes": ["Both edges belong to the majority spin.", "The remaining notes are on the crystal's structure and ground state.", "Its Eu has a moment of about 6 μB, which marks it as trivalent, or nearly so. The real trivalent ion has no moment in its ground state, since its orbital moment, which is left out here, cancels its spin. r²SCAN also puts its one empty majority-spin 4f level at or just above the Fermi level, which closes any real gap or makes it far too narrow.", "The magnetic order is undecided, since the lowest states are too close to rank with confidence."]}, "run_times": {"this_property": ["HSE06 single point with band energies (24 atoms, 24 k-points, bands at 6 k-points, spin-polarised): 2.4 min on 16 vCPUs (Intel Xeon)."]}}